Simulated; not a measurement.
{"molecule": "FeCpH(CO)", "what": "How carbonyl(cyclopentadienyl)hydridoiron ionises, takes up an electron and breaks into ions, in the gas", "formula": "C6H6FeO", "ligands": {"Cp": "cyclopentadienyl", "CO": "carbonyl"}, "about": "Each species is calculated as one molecule in vacuum, in its lowest form found. Molecules are chosen to fill series, and some have never been made.", "series": ["The ions of MCpH(CO), in the gas", "The ions of FeCp(CO)X, in the gas", "The ions of FeCpH(CO)ₙ, in the gas", "Ions by the loss of Cp from MCpH(CO), in the gas", "Ions by the loss of Cp from FeCp(CO)X, in the gas", "Ions by the loss of Cp from FeCpH(CO)ₙ, in the gas", "Ions by the loss of H from MCpH(CO), in the gas", "Ions by the loss of X from FeCp(CO)X, in the gas", "Ions by the loss of H from FeCpH(CO)ₙ, in the gas", "Ions by the loss of CO from MCpH(CO), in the gas", "Ions by the loss of CO from FeCp(CO)X, in the gas"], "method": {"program": "PySCF 2.15.1, with density fitting. Our own code converges most of its orbitals, by direct minimisation, moves the atoms, and does some of its sums in a faster order.", "structures": "Relaxed in ωB97X-D3(BJ) and def2-TZVP (def2-SVP on C and H past 12 atoms), with core potentials beyond Kr, and with diffuse s and p functions for an anion. Differences of its forces gave the harmonic vibrations. Hirshfeld's charges and spins rest on spherical, spin-restricted Hartree–Fock atoms in their ground configurations, with fractional fillings.", "search": "A neutral's shapes, conformers and spins were searched with the learned potential OrbMol-v2, and then with DFT. Each ion was relaxed in its likely spins, first in def2-SVP, from the neutral's structure, from forms that the potential proposed and, with up to 8 atoms, from stretched and bent ones. It's the lowest form that any start reached, even if its bonds changed. Other isomers weren't searched for, and may lie lower.", "energies": "Differences of single points on those structures, with all electrons and scalar relativity (X2C), in x2c-TZVPPall with diffuse s, p and d functions (on H, x2c-TZVPall with a diffuse s). Each electronic state is the lowest found in ωB97X-D3(BJ), and the other methods start from it. Open shells are unrestricted, and so is a singlet where that was found to lower it. The main method is ωB97M-V, whose VV10 term is added after convergence, and B2GP-PLYP is a double hybrid. Each species has the spin that is lowest in ωB97M-V, unless all three other functionals put another lower. PBE0, and r²SCAN more so, tend to spread a hole or an extra electron too widely, which makes such ions too stable. An anion counts only if it holds its electron, in ωB97M-V and at its own structure, since the energy of one that doesn't depends on the basis.", "CCSD(T)": "On BHandHLYP's determinant of the same state, in x2c-QZVPPall with diffuse s to f functions (on H, x2c-TZVPPall with diffuse s and p). The empty orbitals are cut to the natural ones with fillings over about 10⁻⁴, and MP2 adds the rest. The valence is correlated, with the outer core of groups 1 to 12 and the filled d shell of groups 13 and 14. It isn't extrapolated to a complete basis.", "shared_terms": "Every method's value includes the same spin–orbit shift, from two-component X2C with Boettger's screening, in a split-valence basis, with 30% exact and 70% non-collinear Slater exchange, whose spin part is scaled where a transition metal's spin would otherwise change. In tests that scaling itself lowered a state by up to 0.14 eV (2% of an ionisation energy), and which states had it isn't recorded. The shift can also miss much of a degenerate level's lowering, which matters most in small radicals of heavy metals. Adiabatic values and thresholds are for 0 K, with the same unscaled zero-point energies. Vertical ones have none. An affinity is positive where the anion lies below the neutral.", "neutrals_whose_search_was_refined_in_PBE0-D3(BJ)_in_dft": ["FeCpH(CO)", "Cp", "CO"]}, "checks_against_measurements": ["On 24 measured vertical ionisation energies of transition metals' compounds (d⁰ and d¹⁰ halides and oxides, metallocenes and two carbonyls), ωB97M-V is off by a mean of 0.22 eV (2.3%), which passes the limit of 5% that was set beforehand, as do its trends. It had no case like this one, so this counts as unchecked.", "On 23 measured adiabatic ionisation energies of transition metals' compounds (small oxides, carbonyls, Cp compounds and three monofluorides), ωB97M-V is off by a mean of 0.22 eV (2.9%), which passes the limit of 5% that was set beforehand, as do its trends. It had no case like this one, so this counts as unchecked.", "On 36 measured adiabatic electron affinities of transition metals' compounds (mostly oxides and carbonyls, with only two halides), ωB97M-V is off by a mean of 0.20 eV (9.8%), which passes the limit of 12% that was set beforehand, as do its trends. It had no case like this one, so this counts as unchecked.", "On 14 measured vertical detachment energies (two thirds of them of metal halides' closed-shell anions), ωB97M-V is off by a mean of 0.13 eV (2.7%), but that is too few to judge. It gave no value for 1 more. Its mean signed error is -2.0%, and its largest is 0.22 eV. Its differences between related molecules are 17% off, and 5 of the 5 that are clearly not zero have the right sign. The other methods' mean errors are PBE0-D3(BJ) 11.1% on 14, r²SCAN-D4 15.0% on 14, B2GP-PLYP-D3(BJ) 5.4% on 14, CCSD(T) 1.2% on 14.", "On 16 measured thresholds of dissociative ionisation (of halomethanes, three hydrides and three carbonyls), ωB97M-V is off by a mean of 0.25 eV (2.1%), which passes the limit of 3% that was set beforehand, as do its trends. It had no case like this one, so this counts as unchecked.", "Vertical affinities and the other thresholds have no check of their own."], "check_of_the_search": "120 of these molecules, of up to 25 atoms, were drawn at random and calculated again from other starts, with twice the search. Of 63 main-group ones, 59 kept their ionisation energies and adiabatic affinity within 0.05 eV (about 0.5% of an ionisation energy), and in 1 a value changed by over 0.2 eV or only one search found the ion. Of 57 with a transition metal, 54 kept their ionisation energies and adiabatic affinity within 0.05 eV (about 0.5% of an ionisation energy), and in none a value changed by over 0.2 eV or only one search found the ion.", "check_in_a_second_code": "Psi4 1.11 repeated ωB97M-V's single points for 56 small molecules drawn at random, from its own first guess and with no search for the electronic state. Of 99 adiabatic ionisation energies and affinities, 88 agree within 0.02 eV (about 0.2% of an ionisation energy, or 1% of an affinity), and 9 differ by over 0.1 eV. In 8 of those Psi4's total energies are the higher, as they would be if it stopped in a higher state. The median difference is 0.3 meV. ", "doubts": ["Some of these results are doubtful; see the notes after them."], "ionisation": {"vertical_ionisation_energy": {"eV": {"ωB97M-V": 7.86, "PBE0-D3(BJ)": 7.73, "r²SCAN-D4": 7.86, "B2GP-PLYP-D3(BJ)": 8.12, "CCSD(T)": 7.86}, "agreement": "They agree on its sign, and span 0.39 eV (5% of ωB97M-V's).", "of_which_eV": {"spin–orbit": 0.0}}, "adiabatic_ionisation_energy": {"the_ion_is": "rearranged", "eV": {"ωB97M-V": 6.9, "PBE0-D3(BJ)": 6.87, "r²SCAN-D4": 7.35, "B2GP-PLYP-D3(BJ)": 6.91, "CCSD(T)": 7.26}, "agreement": "They agree on its sign, and span 0.48 eV (7% of ωB97M-V's).", "of_which_eV": {"zero-point": 0.08, "spin–orbit": 0.0}}, "the_ion's_relaxation_from_the_neutral's_structure_in_ωB97M-V_eV": -1.04, "the_orbital_that_is_emptied_in_ωB97M-V": {"percent_on": {"Fe 3d": 83, "C 2p": 11, "O 2p": 5}, "rms_radius_Å": 1.2, "without_that_electron_it_is_a": "quartet"}, "notes": ["FeCpH(CO)⁺ has 1 stretched or broken Fe–H bond (2.53 Å) and 1 new C–H contact at a bonding distance (1.11 Å).", "A spectrum is unlikely to show the adiabatic value, since that form is so unlike the neutral, and a barrier may lie between them.", "In the search's def2-SVP, the lowest form with the neutral's bonds is a doublet 1.0 eV higher, which may not be a minimum."]}, "attachment": {"vertical_electron_affinity": {"eV": {"ωB97M-V": 0.8, "PBE0-D3(BJ)": 0.76, "r²SCAN-D4": 1.06, "B2GP-PLYP-D3(BJ)": 1.21, "CCSD(T)": 0.97}, "agreement": "They agree on its sign, and span 0.45 eV (56% of ωB97M-V's).", "of_which_eV": {"spin–orbit": 0.0}}, "adiabatic_electron_affinity": {"eV": {"ωB97M-V": 0.99, "PBE0-D3(BJ)": 1.0, "r²SCAN-D4": 1.34, "B2GP-PLYP-D3(BJ)": 1.61, "CCSD(T)": 1.27}, "agreement": "They agree on its sign, and span 0.62 eV (63% of ωB97M-V's).", "of_which_eV": {"zero-point": 0.05, "spin–orbit": 0.0}}, "anion's_vertical_detachment_energy": {"eV": {"ωB97M-V": 1.15, "PBE0-D3(BJ)": 1.09, "r²SCAN-D4": 1.38, "B2GP-PLYP-D3(BJ)": 1.56, "CCSD(T)": 1.31}, "agreement": "They agree on its sign, and span 0.47 eV (41% of ωB97M-V's).", "of_which_eV": {"spin–orbit": 0.0}}, "the_ion's_relaxation_from_the_neutral's_structure_in_ωB97M-V_eV": -0.14, "the_extra_electron's_orbital_in_the_relaxed_anion_in_ωB97M-V": {"percent_on": {"Fe 3d": 86, "C 2p": 7, "Fe 4s": 5}, "rms_radius_Å": 1.1, "without_that_electron_it_is_a": "triplet"}}, "breaking": {"a_threshold_is": "The least energy that an electron has to bring, for two parts at rest in their lowest forms. An ion can appear later than that, since no barrier or rate of breaking is calculated, and attachment happens only at the molecule's resonances, which aren't calculated either. A negative threshold means that the step gives out energy. To break a bond into neutrals or an ion pair, an electron usually has to excite the molecule first, which can take several eV more than the energy given. Only the breaks that are listed were calculated, and another, such as one within a ligand or the loss of H2 or HX, may need less.", "breaks": [{"parts": [{"species": "FeH(CO)", "name": "carbonylhydridoiron", "spins": {"FeH(CO)": "quartet", "FeH(CO)⁺": "quintet", "FeH(CO)⁻": "triplet"}, "in_ωB97M-V_eV": {"adiabatic ionisation energy": 7.65, "adiabatic electron affinity": 0.84}}, {"species": "Cp", "name": "cyclopentadienyl radical", "spins": {"Cp": "doublet", "Cp⁺": "triplet", "Cp⁻": "singlet"}, "in_ωB97M-V_eV": {"adiabatic ionisation energy": 8.32, "adiabatic electron affinity": 1.78}}], "thresholds": [{"bond dissociation energy at 0 K": "FeCpH(CO) → FeH(CO) + Cp", "eV": {"ωB97M-V": 3.13, "PBE0-D3(BJ)": 2.98, "r²SCAN-D4": 3.3, "B2GP-PLYP-D3(BJ)": 3.11, "CCSD(T)": 3.55}, "agreement": "They agree on its sign, and span 0.57 eV (18% of ωB97M-V's).", "of_which_eV": {"zero-point": -0.22, "spin–orbit": 0.0}}, {"dissociative ionisation": "e⁻ + FeCpH(CO) → FeH(CO)⁺ + Cp + 2 e⁻", "eV": {"ωB97M-V": 10.78, "PBE0-D3(BJ)": 10.86, "r²SCAN-D4": 11.63, "B2GP-PLYP-D3(BJ)": 11.11, "CCSD(T)": 11.33}, "agreement": "They agree on its sign, and span 0.85 eV (8% of ωB97M-V's).", "of_which_eV": {"zero-point": -0.25, "spin–orbit": 0.0}, "dissociation_energy_of_FeCpH(CO)⁺_into_these_in_ωB97M-V_eV": 3.88}, {"dissociative ionisation": "e⁻ + FeCpH(CO) → FeH(CO) + Cp⁺ + 2 e⁻", "eV": {"ωB97M-V": 11.45, "PBE0-D3(BJ)": 11.22, "r²SCAN-D4": 11.5, "B2GP-PLYP-D3(BJ)": 11.29, "CCSD(T)": 11.94}, "agreement": "They agree on its sign, and span 0.72 eV (6% of ωB97M-V's).", "of_which_eV": {"zero-point": -0.14, "spin–orbit": 0.0}, "dissociation_energy_of_FeCpH(CO)⁺_into_these_in_ωB97M-V_eV": 4.55}, {"dissociative attachment": "e⁻ + FeCpH(CO) → FeH(CO)⁻ + Cp", "eV": {"ωB97M-V": 2.29, "PBE0-D3(BJ)": 2.17, "r²SCAN-D4": 2.41, "B2GP-PLYP-D3(BJ)": 2.88, "CCSD(T)": 2.48}, "agreement": "They agree on its sign, and span 0.71 eV (31% of ωB97M-V's).", "of_which_eV": {"zero-point": -0.23, "spin–orbit": 0.0}, "dissociation_energy_of_FeCpH(CO)⁻_into_these_in_ωB97M-V_eV": 3.27}, {"dissociative attachment": "e⁻ + FeCpH(CO) → FeH(CO) + Cp⁻", "eV": {"ωB97M-V": 1.35, "PBE0-D3(BJ)": 1.24, "r²SCAN-D4": 1.62, "B2GP-PLYP-D3(BJ)": 1.27, "CCSD(T)": 1.73}, "agreement": "They agree on its sign, and span 0.49 eV (36% of ωB97M-V's).", "of_which_eV": {"zero-point": -0.21, "spin–orbit": 0.0}, "dissociation_energy_of_FeCpH(CO)⁻_into_these_in_ωB97M-V_eV": 2.34}, {"ion pair": "e⁻ + FeCpH(CO) → FeH(CO)⁺ + Cp⁻ + e⁻", "eV": {"ωB97M-V": 9.0, "PBE0-D3(BJ)": 9.13, "r²SCAN-D4": 9.94, "B2GP-PLYP-D3(BJ)": 9.27, "CCSD(T)": 9.51}, "agreement": "They agree on its sign, and span 0.94 eV (10% of ωB97M-V's).", "of_which_eV": {"zero-point": -0.24, "spin–orbit": 0.0}}]}, {"parts": [{"species": "FeCp(CO)", "name": "carbonyl(cyclopentadienyl)iron", "spins": {"FeCp(CO)": "quartet", "FeCp(CO)⁺": "quintet", "FeCp(CO)⁻": "triplet"}, "in_ωB97M-V_eV": {"adiabatic ionisation energy": 6.94, "adiabatic electron affinity": 0.55}}, {"species": "H", "name": "hydrogen atom", "spins": {"H": "doublet", "H⁺": "singlet", "H⁻": "singlet"}, "in_ωB97M-V_eV": {"adiabatic ionisation energy": 13.45, "adiabatic electron affinity": 0.76}}], "thresholds": [{"bond dissociation energy at 0 K": "FeCpH(CO) → FeCp(CO) + H", "eV": {"ωB97M-V": 2.29, "PBE0-D3(BJ)": 2.09, "r²SCAN-D4": 2.38, "B2GP-PLYP-D3(BJ)": 2.62, "CCSD(T)": 2.37}, "agreement": "They agree on its sign, and span 0.53 eV (23% of ωB97M-V's).", "of_which_eV": {"zero-point": -0.2, "spin–orbit": 0.0}}, {"dissociative ionisation": "e⁻ + FeCpH(CO) → FeCp(CO)⁺ + H + 2 e⁻", "eV": {"ωB97M-V": 9.23, "PBE0-D3(BJ)": 9.16, "r²SCAN-D4": 9.8, "B2GP-PLYP-D3(BJ)": 9.46, "CCSD(T)": 9.46}, "agreement": "They agree on its sign, and span 0.64 eV (7% of ωB97M-V's).", "of_which_eV": {"zero-point": -0.23, "spin–orbit": 0.0}, "dissociation_energy_of_FeCpH(CO)⁺_into_these_in_ωB97M-V_eV": 2.33}, {"dissociative ionisation": "e⁻ + FeCpH(CO) → FeCp(CO) + H⁺ + 2 e⁻", "eV": {"ωB97M-V": 15.74, "PBE0-D3(BJ)": 15.73, "r²SCAN-D4": 15.99, "B2GP-PLYP-D3(BJ)": 16.19, "CCSD(T)": 15.97}, "agreement": "They agree on its sign, and span 0.46 eV (3% of ωB97M-V's).", "of_which_eV": {"zero-point": -0.2, "spin–orbit": 0.0}, "dissociation_energy_of_FeCpH(CO)⁺_into_these_in_ωB97M-V_eV": 8.84}, {"dissociative attachment": "e⁻ + FeCpH(CO) → FeCp(CO)⁻ + H", "eV": {"ωB97M-V": 1.74, "PBE0-D3(BJ)": 1.53, "r²SCAN-D4": 1.53, "B2GP-PLYP-D3(BJ)": 1.71, "CCSD(T)": 1.61}, "agreement": "They agree on its sign, and span 0.21 eV (12% of ωB97M-V's).", "of_which_eV": {"zero-point": -0.26, "spin–orbit": 0.0}, "dissociation_energy_of_FeCpH(CO)⁻_into_these_in_ωB97M-V_eV": 2.73}, {"dissociative attachment": "e⁻ + FeCpH(CO) → FeCp(CO) + H⁻", "eV": {"ωB97M-V": 1.53, "PBE0-D3(BJ)": 1.51, "r²SCAN-D4": 1.71, "B2GP-PLYP-D3(BJ)": 2.11, "CCSD(T)": 1.65}, "agreement": "They agree on its sign, and span 0.60 eV (39% of ωB97M-V's).", "of_which_eV": {"zero-point": -0.2, "spin–orbit": 0.0}, "dissociation_energy_of_FeCpH(CO)⁻_into_these_in_ωB97M-V_eV": 2.51}, {"ion pair": "e⁻ + FeCpH(CO) → FeCp(CO)⁺ + H⁻ + e⁻", "eV": {"ωB97M-V": 8.47, "PBE0-D3(BJ)": 8.58, "r²SCAN-D4": 9.12, "B2GP-PLYP-D3(BJ)": 8.95, "CCSD(T)": 8.74}, "agreement": "They agree on its sign, and span 0.65 eV (8% of ωB97M-V's).", "of_which_eV": {"zero-point": -0.23, "spin–orbit": 0.0}}]}, {"parts": [{"species": "FeCpH", "name": "(cyclopentadienyl)hydridoiron", "spins": {"FeCpH": "quintet", "FeCpH⁺": "quartet", "FeCpH⁻": "quartet"}, "in_ωB97M-V_eV": {"adiabatic ionisation energy, to FeCpH⁺ (rearranged)": 7.64, "adiabatic electron affinity": 0.82}, "notes": ["FeCpH⁺ has 1 stretched or broken Fe–H bond (2.54 Å) and 1 new C–H contact at a bonding distance (1.11 Å).", "In the search's def2-SVP, the lowest form with the neutral's bonds is a sextet 1.0 eV higher, which may not be a minimum."]}, {"species": "CO", "name": "carbon monoxide", "spins": {"CO": "singlet", "CO⁺": "doublet"}, "in_ωB97M-V_eV": {"adiabatic ionisation energy": 14.21}, "notes": ["No form of CO⁻ was found that holds its electron and lies less than 1 eV above CO, in ωB97X-D3(BJ) and without zero-point energy."]}], "thresholds": [{"bond dissociation energy at 0 K": "FeCpH(CO) → FeCpH + CO", "eV": {"ωB97M-V": 0.7, "PBE0-D3(BJ)": 0.89, "r²SCAN-D4": 1.59, "B2GP-PLYP-D3(BJ)": 1.07, "CCSD(T)": 1.01}, "agreement": "They agree on its sign, and span 0.89 eV (127% of ωB97M-V's).", "of_which_eV": {"zero-point": -0.15, "spin–orbit": 0.0}}, {"dissociative ionisation": "e⁻ + FeCpH(CO) → FeCpH⁺ (rearranged) + CO + 2 e⁻", "eV": {"ωB97M-V": 8.33, "PBE0-D3(BJ)": 8.6, "r²SCAN-D4": 9.38, "B2GP-PLYP-D3(BJ)": 8.62, "CCSD(T)": 8.95}, "agreement": "They agree on its sign, and span 1.05 eV (13% of ωB97M-V's).", "of_which_eV": {"zero-point": 0.0, "spin–orbit": -0.01}, "dissociation_energy_of_FeCpH(CO)⁺_into_these_in_ωB97M-V_eV": 1.43}, {"dissociative ionisation": "e⁻ + FeCpH(CO) → FeCpH + CO⁺ + 2 e⁻", "eV": {"ωB97M-V": 14.91, "PBE0-D3(BJ)": 14.87, "r²SCAN-D4": 15.43, "B2GP-PLYP-D3(BJ)": 15.09, "CCSD(T)": 15.0}, "agreement": "They agree on its sign, and span 0.56 eV (4% of ωB97M-V's).", "of_which_eV": {"zero-point": -0.15, "spin–orbit": 0.0}, "dissociation_energy_of_FeCpH(CO)⁺_into_these_in_ωB97M-V_eV": 8.01}, {"dissociative attachment": "e⁻ + FeCpH(CO) → FeCpH⁻ + CO", "eV": {"ωB97M-V": -0.13, "PBE0-D3(BJ)": 0.26, "r²SCAN-D4": 0.75, "B2GP-PLYP-D3(BJ)": 0.18, "CCSD(T)": 0.3}, "agreement": "They disagree on its sign, and span 0.88 eV (677% of ωB97M-V's).", "of_which_eV": {"zero-point": -0.21, "spin–orbit": 0.0}, "dissociation_energy_of_FeCpH(CO)⁻_into_these_in_ωB97M-V_eV": 0.86}, {"ion pair": "e⁻ + FeCpH(CO) → FeCpH⁻ + CO⁺ + e⁻", "eV": {"ωB97M-V": 14.09, "PBE0-D3(BJ)": 14.24, "r²SCAN-D4": 14.59, "B2GP-PLYP-D3(BJ)": 14.21, "CCSD(T)": 14.3}, "agreement": "They agree on its sign, and span 0.50 eV (4% of ωB97M-V's).", "of_which_eV": {"zero-point": -0.21, "spin–orbit": 0.0}}]}], "notes": ["In ωB97M-V the lowest dissociative ionisation here is e⁻ + FeCpH(CO) → FeCpH⁺ (rearranged) + CO + 2 e⁻, at 8.33 eV. It's the lowest in the other methods too.", "Of the thresholds given, the lowest whose ion keeps its own bonds is e⁻ + FeCpH(CO) → FeCp(CO)⁺ + H + 2 e⁻, at 9.23 eV.", "In ωB97M-V the lowest dissociative attachment here is e⁻ + FeCpH(CO) → FeCpH⁻ + CO, at -0.13 eV. It's the lowest in the other methods too."]}, "structures": [{"species": "FeCpH(CO)", "spin": "triplet", "⟨S²⟩_in_ωB97M-V": 2.05, "spins_relaxed": ["singlet", "triplet"], "electronic_energies_of_other_low_spins_over_this_one_eV": {"singlet": {"ωB97M-V": 0.4, "PBE0-D3(BJ)": 0.41, "r²SCAN-D4": 0.22, "B2GP-PLYP-D3(BJ)": 0.46, "note": "This is a mixture of spins (⟨S²⟩ is 0.69 in ωB97M-V), so the pure singlet's gap may differ much."}}, "in_ωB97X-D3(BJ)": {"parts": [{"part": "Fe", "count": 1, "Hirshfeld_charge_e": 0.12, "Hirshfeld_spin": 1.99}, {"part": "Cp", "count": 1, "distances_Å": {"Fe–C": [2.153, 2.155, 2.168, 2.188, 2.219]}, "Hirshfeld_charge_e": 0.0, "Hirshfeld_spin": 0.07}, {"part": "H", "count": 1, "distances_Å": {"Fe–H": 1.536}, "Hirshfeld_charge_e": -0.12, "Hirshfeld_spin": -0.04}, {"part": "CO", "count": 1, "distances_Å": {"Fe–C": 1.8}, "Hirshfeld_charge_e": 0.0, "Hirshfeld_spin": -0.02}], "angles_degrees": {"C–Fe–Cp": [137], "C–Fe–H": [91], "Cp–Fe–H": [131]}, "zero_point_energy_eV": 2.713, "atoms_Å": "Fe 0.000 0.000 0.000; C 0.343 -1.475 -1.533; C 1.224 -0.387 -1.747; C 2.084 -0.291 -0.601; C 1.749 -1.334 0.293; C 0.639 -2.040 -0.252; H -0.450 -1.807 -2.204; H 1.259 0.257 -2.626; H 2.878 0.443 -0.461; H 2.207 -1.516 1.266; H 0.132 -2.890 0.203; H -1.315 -0.291 0.739; C -0.179 1.769 0.283; O -0.300 2.889 0.462"}}, {"species": "FeCpH(CO)⁺", "spin": "quartet", "⟨S²⟩_in_ωB97M-V": 3.79, "spins_relaxed": ["doublet", "quartet", "sextet"], "starts_relaxed": {"by the learned potential": 72, "by DFT": 7}, "in_ωB97X-D3(BJ)": {"parts": [{"part": "Fe", "count": 1, "Hirshfeld_charge_e": 0.35, "Hirshfeld_spin": 2.94}, {"part": "Cp", "count": 1, "distances_Å": {"Fe–C": [2.186, 2.199, 2.419, 2.479, 2.531]}, "Hirshfeld_charge_e": 0.41, "Hirshfeld_spin": 0.07}, {"part": "H", "count": 1, "distances_Å": {"Fe–H": 2.528}, "Hirshfeld_charge_e": 0.09, "Hirshfeld_spin": 0.01}, {"part": "CO", "count": 1, "distances_Å": {"Fe–C": 1.922}, "Hirshfeld_charge_e": 0.15, "Hirshfeld_spin": -0.03}], "angles_degrees": {"C–Fe–Cp": [144], "C–Fe–H": [102], "Cp–Fe–H": [56]}, "zero_point_energy_eV": 2.792, "atoms_Å": "Fe 0.000 0.000 0.000; C -2.085 1.234 -0.734; C -1.209 0.973 -1.933; C -0.981 -0.524 -1.882; C -1.734 -1.050 -0.853; C -2.414 0.052 -0.141; H -2.427 2.226 -0.431; H -1.722 1.259 -2.872; H -0.448 -1.094 -2.646; H -1.873 -2.112 -0.637; H -3.072 -0.075 0.722; H -0.280 1.586 -1.949; C 1.177 0.985 1.156; O 1.855 1.572 1.839"}}, {"species": "FeCpH(CO)⁻", "spin": "doublet", "⟨S²⟩_in_ωB97M-V": 0.81, "spins_relaxed": ["doublet", "quartet"], "electronic_energies_of_other_low_spins_over_this_one_eV": {"quartet": {"ωB97M-V": 0.42, "PBE0-D3(BJ)": 0.33, "r²SCAN-D4": 0.81, "B2GP-PLYP-D3(BJ)": 1.09}}, "starts_relaxed": {"by the learned potential": 48, "by DFT": 4}, "in_ωB97X-D3(BJ)": {"parts": [{"part": "Fe", "count": 1, "Hirshfeld_charge_e": -0.1, "Hirshfeld_spin": 1.13}, {"part": "Cp", "count": 1, "distances_Å": {"Fe–C": [2.136, 2.14, 2.153, 2.191, 2.216]}, "Hirshfeld_charge_e": -0.4, "Hirshfeld_spin": 0.02}, {"part": "H", "count": 1, "distances_Å": {"Fe–H": 1.569}, "Hirshfeld_charge_e": -0.16, "Hirshfeld_spin": -0.01}, {"part": "CO", "count": 1, "distances_Å": {"Fe–C": 1.709}, "Hirshfeld_charge_e": -0.33, "Hirshfeld_spin": -0.14}], "angles_degrees": {"C–Fe–Cp": [138], "C–Fe–H": [88], "Cp–Fe–H": [132]}, "zero_point_energy_eV": 2.66, "atoms_Å": "Fe 0.000 0.000 0.000; C -1.122 1.644 0.775; C -1.088 0.660 1.814; C -1.685 -0.517 1.301; C -2.137 -0.255 -0.030; C -1.805 1.094 -0.354; H -0.725 2.658 0.847; H -0.631 0.776 2.797; H -1.761 -1.473 1.820; H -2.638 -0.971 -0.683; H -2.031 1.615 -1.285; H 0.556 -1.416 -0.382; C 1.590 0.612 -0.141; O 2.684 1.041 -0.203"}}], "notes_on_the_results": {"doubts": ["ωB97M-V is 0.62 eV from CCSD(T) for e⁻ + FeCpH(CO) → FeCpH⁺ (rearranged) + CO + 2 e⁻ (and over 0.35 eV for the adiabatic ionisation energy and 6 more thresholds), so the main value is unsure.", "CCSD(T) is unsure, since its triples move it by 1.14 eV for e⁻ + FeCpH(CO) → FeH(CO)⁺ + Cp + 2 e⁻ (and over 0.6 eV for 7 more thresholds).", "In the reference determinant of CCSD(T), FeCpH(CO)⁻ is a mixture of spins (⟨S²⟩ is 1.19, against 0.75 for a pure doublet), which makes CCSD(T) and B2GP-PLYP-D3(BJ) less sure.", "In the reference determinant of B2GP-PLYP-D3(BJ), FeH(CO) is a mixture of spins (⟨S²⟩ is 4.07, against 3.75 for a pure quartet), which makes B2GP-PLYP-D3(BJ) less sure.", "In ωB97M-V, FeH(CO)⁻ is a mixture of spins (⟨S²⟩ is 2.57, against 2.00 for a pure triplet), and no energy is corrected for that.", "In the reference determinant of B2GP-PLYP-D3(BJ), FeCp(CO) is a mixture of spins (⟨S²⟩ is 4.20, against 3.75 for a pure quartet), which makes B2GP-PLYP-D3(BJ) less sure.", "The methods disagree on the spin of FeCp(CO)⁺: the triplet is lower in r²SCAN-D4, by up to 0.03 eV. The relaxed FeCp(CO)⁺ is taken as the quintet in every method.", "In ωB97M-V, FeCp(CO)⁻ is a mixture of spins (⟨S²⟩ is 2.39, against 2.00 for a pure triplet), and no energy is corrected for that.", "In the reference determinant of B2GP-PLYP-D3(BJ), FeCpH(CO)⁺ at the neutral's structure is a mixture of spins (⟨S²⟩ is 4.10, against 3.75 for a pure quartet), which makes B2GP-PLYP-D3(BJ) less sure.", "In r²SCAN-D4, FeCpH(CO)⁺ at the neutral's structure slid away from the electronic state that it started in.", "In the reference determinant of CCSD(T), FeCpH(CO)⁻ at the neutral's structure is a mixture of spins (⟨S²⟩ is 1.28, against 0.75 for a pure doublet), which makes CCSD(T) and B2GP-PLYP-D3(BJ) less sure."]}, "run_times": ["ωB97X-D3(BJ) relaxations of a neutral species, with its vibrations, and its single points in four functionals and with spin–orbit coupling, and its ions at that structure, its Hartree–Fock orbitals and its dipole in small fields, in PySCF, 3 runs (12 to 14 atoms): 1,588 to 2,529 s each on 8 vCPUs (AMD EPYC).", "CCSD(T) in a quadruple-zeta basis, in PySCF, 12 runs (13 to 14 atoms): 6,085 to 16,210 s each on 32 vCPUs (AMD EPYC, Intel Xeon).", "search over the ions' shapes, conformers and spins, with the learned potential OrbMol-v2, 5 runs (4 to 14 atoms): 28 to 138 s each on 4 vCPUs (AMD EPYC).", "ωB97X-D3(BJ) relaxations of a cation, with its vibrations, and its single points in four functionals and with spin–orbit coupling, in PySCF, 3 runs (12 to 14 atoms): 1,691 to 2,363 s each on 8 vCPUs (AMD EPYC).", "ωB97X-D3(BJ) relaxations of an anion, with its vibrations, and its single points in four functionals and with spin–orbit coupling, in PySCF, 3 runs (12 to 14 atoms): 1,584 to 2,581 s each on 8 vCPUs (AMD EPYC).", "search over shapes, conformers and spins, with the learned potential OrbMol-v2, 3 runs (4 to 13 atoms): 21 to 100 s each on 4 vCPUs (AMD EPYC).", "ωB97X-D3(BJ) relaxations of a neutral species, with its vibrations, and its single points in four functionals and with spin–orbit coupling, and its ions at that structure, its Hartree–Fock orbitals and its dipole in small fields, in PySCF, 4 runs (1 to 10 atoms): 6 to 519 s each on 4 vCPUs (AMD EPYC).", "CCSD(T) in a quadruple-zeta basis, in PySCF, 9 runs (4 to 10 atoms): 145 to 487 s each on 8 vCPUs (AMD EPYC, Intel Xeon).", "ωB97X-D3(BJ) relaxations of a cation, with its vibrations, and its single points in four functionals and with spin–orbit coupling, in PySCF, 4 runs (1 to 10 atoms): 4 to 537 s each on 4 vCPUs (AMD EPYC, Intel Xeon).", "ωB97X-D3(BJ) relaxations of an anion, with its vibrations, and its single points in four functionals and with spin–orbit coupling, in PySCF, 3 runs (1 to 10 atoms): 4 to 472 s each on 4 vCPUs (AMD EPYC).", "CCSD(T) in a quadruple-zeta basis, in PySCF, 5 runs (1 to 2 atoms): 4 to 11 s each on 4 vCPUs (AMD EPYC).", "CCSD(T) in a quadruple-zeta basis, in PySCF, 6 runs (12 atoms): 2,163 to 3,903 s each on 16 vCPUs (AMD EPYC, Intel Xeon).", "ωB97X-D3(BJ) relaxations of an anion, in PySCF (2 atoms): 14 s on 4 vCPUs (AMD EPYC)."]}